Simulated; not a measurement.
{"formula": "Bi2O2IBr", "space_group": "P4mm", "property": "effective masses", "method": {"name": "r²SCAN+rVV10 without spin–orbit coupling or phonons, as the bare bands' conductivity masses, averaged over each edge's carriers at 300 K", "program": "The DFT code and BoltzTraP2 26.3.1", "known_error": "Without spin–orbit coupling, masses in compounds of Tl, Pb, Bi, Po or At can be far off, and in our tests on two lead chalcogenides were about four times the measured ones or more."}, "notes": ["A carrier's mass is the harmonic mean over directions.", "The distance to the next band is the least at one k-point, among the states within 0.1 eV of the edge.", "Spin–orbit coupling on its heavy atoms can change the masses markedly.", "Values are capped at 50 mₑ. A heavier mass is only rough, and the interpolation's noise can make it far too light.", "The remaining notes are on the crystal's structure and ground state.", "The gap in r²SCAN+rVV10 is typically 20 to 30% too narrow, by our tests.", "With spin–orbit coupling a gap in r²SCAN+rVV10 is usually too narrow, so it needn't be nearer the real one than the gap without."], "values": {"electron_mass_mₑ": 0.36, "electron_masses_by_direction_mₑ": {"in the ab plane": 0.25, "along c": 2.0}, "electron_density_of_states_mass_mₑ": 0.49, "effective_density_of_conduction_states_at_300_K_per_cm3": 8.7e+18, "conduction_bottom_at": "Z", "distance_to_the_next_conduction_band_eV": 0.65, "hole_mass_mₑ": 0.81, "hole_masses_by_direction_mₑ": {"in the ab plane": 0.54, "along c": "over 50"}, "hole_density_of_states_mass_mₑ": 3.4, "effective_density_of_valence_states_at_300_K_per_cm3": 1.6e+20, "valence_top_at": "X", "distance_to_the_next_valence_band_eV": 0.39}, "structure": {"cell": {"a": 3.953, "c": 8.73}, "sites": [["Bi", "1a", 0, 0, 0], ["Bi", "1b", 0.5, 0.5, 0.2823], ["O", "2c", 0.5, 0, 0.1408], ["I", "1a", 0, 0, 0.4939], ["Br", "1b", 0.5, 0.5, 0.8224]], "relaxed_in": "r²SCAN+rVV10", "starting_structure": "a calculated one, made by putting other elements into a structure from the Materials Project or the Crystallography Open Database and relaxing it with the learned potential PET-OMat"}, "ground_state": {"method": "r²SCAN+rVV10", "program": "dft", "energy_above_hull_meV_per_atom": 4, "magnetic_order": "none"}, "notes_on_the_results": {"notes": ["Holes, whose edge lies at X: 0.54 mₑ in the ab plane and 980 along c, with a harmonic mean of 0.81. Their density-of-states mass, with all bands and valleys, is 3.40 mₑ. At the edge's own wavevector, the next band lies 0.69 eV lower. Among the states within 0.1 eV of the edge, that vertical distance falls to about 0.39 eV."]}, "run_times": {"this_property": ["r²SCAN+rVV10 single point with band energies, 2 runs (6 atoms, 64 k-points): 9 s (bands at 50 k-points) and 14 s (bands at 174 k-points) on 4 vCPUs (AMD EPYC).", "r²SCAN+rVV10 single point with band energies, 4 runs (6 atoms, 64 k-points): from 6 s to 13 s (both of those: bands at 246 k-points) on 16 vCPUs, summing to 39 s.", "BoltzTraP2, band interpolation and Boltzmann transport (6 atoms, 3 bands, 676 irreducible k-points): 19 s on 4 vCPUs (Intel Xeon).", "Together these used 13 vCPU-minutes."]}}